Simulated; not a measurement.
{"formula": "Sc4MgCu2Au", "space_group": "R-3m", "property": "Mössbauer parameters", "of": {"nucleus": "197Au"}, "method": {"name": "r²SCAN", "program": "dft", "known_error": "Those of linear gold(I) were 11 to 38% too small, and those of square-planar gold(III) up to 1.9 mm/s off, most of all where the measured one is near zero."}, "notes": ["Spin–orbit coupling is left out, which can move the gradients at and beside Au. In our tests it moved some heavy elements' by next to nothing, and Bi's in Bi₂Se₃ by over half.", "The line was fitted to shifts from −1.47 to +2.45 mm/s, so one outside that range may be further off."], "values": {"sites": {"Au": {"isomer_shift_mm_per_s": null, "quadrupole_splitting_mm_per_s": 0.9, "Vzz_1e21_V_per_m2": 8.48, "asymmetry": 0, "Vzz_axis": "along c (towards a neighbouring Sc)"}}}, "structure": {"cell": {"a": 4.735, "c": 23.517}, "sites": [["Sc", "6c", 0, 0, 0.1285], ["Sc", "6c", 0, 0, 0.3807], ["Mg", "3a", 0, 0, 0], ["Cu", "6c", 0, 0, 0.2622], ["Au", "3b", 0, 0, 0.5]], "relaxed_in": "r²SCAN", "starting_structure": "a calculated one from the Alexandria database"}, "ground_state": {"method": "r²SCAN", "program": "dft", "energy_above_hull_meV_per_atom": 74, "magnetic_order": "none"}, "notes_on_the_results": {"notes": ["The parameters are for atoms at rest. Velocities are for the γ ray of 77.3 keV. The splitting has the sign of eQVzz, for the ground level's tabulated quadrupole moment Q of +547 mb (Stone, IAEA, INDC(NDS)-0833, 2021).", "At Au the isomer shift comes out as +7.04 mm/s.", "By Löwdin's projections in the DFT code, Au's d orbitals hold 9.55 electrons, and dxy + dx²−y² − (dxz + dyz)/2 − dz² is 0.00, with z along the axis of Vzz. These counts move charge from anions to cations, so they compare only between sites with like neighbours, and to about 0.03 electron. A positive imbalance makes Vzz more positive, but uneven p orbitals, which aren't counted, often outweigh it.", "The isomer shift is against a source in Pt, from the density at the nucleus by a straight line that is fitted to the measured shifts of 12 sites. It misses those by nearly a fifth of their range, so the shift isn't given as a value."]}, "run_times": {"this_property": ["r²SCAN single point with electric field gradients (8 atoms, 2,916 k-points): 72 s on 4 vCPUs (Intel Xeon).", "r²SCAN single point with electric field gradients on a coarser k-mesh as a check (8 atoms, 1,323 k-points): 41 s on 4 vCPUs (Intel Xeon).", "r²SCAN single point (8 atoms, 784 k-points): 25 s on 4 vCPUs (AMD EPYC).", "Together these used 9.2 vCPU-minutes."]}}